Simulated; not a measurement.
{"series": "MoN(CO)2* → Mo(CO)2* + N*, on the clean faces of conductors", "what_changes": "the face", "about": "These values are gathered from the members' own records, and the series may have further members that aren't given here. A pair of members is compared in the methods that have both. The methods disagree on it if two put it in opposite orders, each by more than any stated margin, and it's otherwise too close to tell if one is within that margin. Signs are counted likewise. A percentage is null where the mean size is within the margin. Agreement between methods doesn't show that they're right.", "quantities": [{"quantity": "the reaction's energy, in eV", "methods_and_checks": ["Plane-wave PAW DFT. rev-vdW-DF2 made the structures and vibrations, from starts that learned potentials proposed, and r²SCAN+rVV10, optB88-vdW and RPBE are single points on those structures. optB88-vdW is close kin to rev-vdW-DF2, so their agreement shows little, and RPBE has no dispersion, so it binds large fragments too weakly. A star marks what is adsorbed. Each fragment is alone in its cell on a clean face, where a film that grows is crowded and rough. Energies are electronic, with no zero-point energy unless they say so. Against 9 binding energies of H, O and small molecules on Ru, Rh and Ir, derived from measurements, the mean absolute error was 0.33 eV (29% of the mean size) in rev-vdW-DF2, 0.49 (43%) in r²SCAN+rVV10, 0.33 (29%) in optB88-vdW and 0.29 (25%) in RPBE. In rev-vdW-DF2, all of them were too strong. RPBE's error is mostly that of NH₃ and two alkanes, which it binds too weakly or not at all. In rev-vdW-DF2, 7 differences between them of over 0.2 eV (0.61 on average) were 25% off, and 100% had the right sign. So rev-vdW-DF2 missed our pass mark (0.2 eV and 25%, with differences under 50% off and 85% right in sign). Trends between faces are barely tested. No measured case had a halogen, a precursor or a large ligand, or was on Mo or a compound. In all 26 whole reactions that were checked against tabulated enthalpies (of metal halides, carbonyls and RuO₄), all four methods put the way from the gaseous precursor to the film too far uphill, by a mean 1.6 to 1.9 eV a molecule (47% to 57% of the mean size). Their spread doesn't show this error, and how it's shared among the steps is unknown."], "members": [{"member": "Mo(110)", "rev-vdW-DF2": 0.22, "r²SCAN+rVV10": 0.16, "optB88-vdW": 0.18, "RPBE": 0.14}, {"member": "β-Mo₂N(001)", "note": "Mo(CO)2* moves an atom of the slab by 1.56 Å, so it doesn't simply lie on the face as that was cut.", "rev-vdW-DF2": -0.56, "r²SCAN+rVV10": -0.34, "optB88-vdW": -0.43, "RPBE": -0.38}], "agreement": {"margin": 0.05, "all methods but RPBE": {"on_each_member's_sign": {"agree": 2, "disagree": 0}, "on_each_pair's_order": {"agree": 1, "disagree": 0}}, "all methods": {"on_each_member's_sign": {"agree": 2, "disagree": 0}, "on_each_pair's_order": {"agree": 1, "disagree": 0}}, "r²SCAN+rVV10 against rev-vdW-DF2": {"on_each_member's_sign": {"agree": 2, "disagree": 0}, "on_each_pair's_order": {"agree": 1, "disagree": 0}, "mean_difference": 0.08, "mean_absolute_difference_as_percent_of_the_mean_size": 35.9, "mean_absolute_difference_in_changes_between_members_as_percent_of_their_mean_size": 35.9}, "optB88-vdW against rev-vdW-DF2": {"on_each_member's_sign": {"agree": 2, "disagree": 0}, "on_each_pair's_order": {"agree": 1, "disagree": 0}, "mean_difference": 0.045, "mean_absolute_difference_as_percent_of_the_mean_size": 21.8, "mean_absolute_difference_in_changes_between_members_as_percent_of_their_mean_size": 21.8}, "RPBE against rev-vdW-DF2": {"on_each_member's_sign": {"agree": 2, "disagree": 0}, "on_each_pair's_order": {"agree": 1, "disagree": 0}, "mean_difference": 0.05, "mean_absolute_difference_as_percent_of_the_mean_size": 33.3, "mean_absolute_difference_in_changes_between_members_as_percent_of_their_mean_size": 33.3}}}, {"quantity": "the barrier, as the rise from the reactants to the highest of them, the top and the products, in eV", "methods_and_checks": ["Plane-wave PAW DFT. rev-vdW-DF2 made the structures and vibrations, from starts that learned potentials proposed, and r²SCAN+rVV10, optB88-vdW and RPBE are single points on those structures. optB88-vdW is close kin to rev-vdW-DF2, so their agreement shows little, and RPBE has no dispersion, so it binds large fragments too weakly. A star marks what is adsorbed. Each fragment is alone in its cell on a clean face, where a film that grows is crowded and rough. Energies are electronic, with no zero-point energy unless they say so. Against 15 barriers of small molecules on Ru, Rh, Ir and NiAl, derived from measurements (three are those of functionals that match molecular beams, one of them RPBE), the mean absolute error was 0.41 eV (46% of the mean size) in rev-vdW-DF2, 0.50 (55%) in r²SCAN+rVV10, 0.35 (39%) in optB88-vdW and 0.16 (18%) in RPBE. On average rev-vdW-DF2 put the 7 from the gas 0.56 eV (77%) too low, the 5 splittings on the surface 0.29 eV (31%) too low and the 3 recombinations 0.28 eV (22%) too high. In rev-vdW-DF2, 29 differences between them of over 0.2 eV (0.87 on average) were 58% off, and 86% had the right sign. So rev-vdW-DF2 missed our pass mark (0.2 eV and 25%, with differences under 50% off and 85% right in sign). RPBE met it. Trends between faces are barely tested. No measured case had a halogen, a precursor or a large ligand, or was on Mo or a silicide. In all 26 whole reactions that were checked against tabulated enthalpies (of metal halides, carbonyls and RuO₄), all four methods put the way from the gaseous precursor to the film too far uphill, by a mean 1.6 to 1.9 eV a molecule (47% to 57% of the mean size). Their spread doesn't show this error, and how it's shared among the steps is unknown."], "members": [{"member": "Mo(110)", "rev-vdW-DF2": 0.75, "r²SCAN+rVV10": 0.7, "optB88-vdW": 0.74, "RPBE": 0.79}, {"member": "β-Mo₂N(001)", "note": "Mo(CO)2* moves an atom of the slab by 1.56 Å, so it doesn't simply lie on the face as that was cut.", "rev-vdW-DF2": 0.75, "r²SCAN+rVV10": 0.81, "optB88-vdW": 0.74, "RPBE": 0.77}], "agreement": {"margin": 0.05, "all methods but RPBE": {"on_each_member's_sign": {"agree": 2, "disagree": 0}, "on_each_pair's_order": {"agree": 0, "disagree": 0, "too_close_to_tell": 1}}, "all methods": {"on_each_member's_sign": {"agree": 2, "disagree": 0}, "on_each_pair's_order": {"agree": 0, "disagree": 0, "too_close_to_tell": 1}}, "r²SCAN+rVV10 against rev-vdW-DF2": {"on_each_member's_sign": {"agree": 2, "disagree": 0}, "on_each_pair's_order": {"agree": 0, "disagree": 0, "too_close_to_tell": 1}, "mean_difference": 0.005, "mean_absolute_difference_as_percent_of_the_mean_size": 7.3, "mean_absolute_difference_in_changes_between_members_as_percent_of_their_mean_size": null}, "optB88-vdW against rev-vdW-DF2": {"on_each_member's_sign": {"agree": 2, "disagree": 0}, "on_each_pair's_order": {"agree": 0, "disagree": 0, "too_close_to_tell": 1}, "mean_difference": -0.01, "mean_absolute_difference_as_percent_of_the_mean_size": 1.3, "mean_absolute_difference_in_changes_between_members_as_percent_of_their_mean_size": null}, "RPBE against rev-vdW-DF2": {"on_each_member's_sign": {"agree": 2, "disagree": 0}, "on_each_pair's_order": {"agree": 0, "disagree": 0, "too_close_to_tell": 1}, "mean_difference": 0.03, "mean_absolute_difference_as_percent_of_the_mean_size": 4.0, "mean_absolute_difference_in_changes_between_members_as_percent_of_their_mean_size": null}}}]}